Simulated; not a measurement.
{"formula": "Rb2TlFeCl6", "space_group": "R-3m", "property": "effective masses", "method": {"name": "r²SCAN+U+rVV10 without spin–orbit coupling or phonons, as the bare bands' conductivity masses, averaged over each edge's carriers at 300 K", "program": "The DFT code and BoltzTraP2 26.3.1"}, "notes": ["A carrier's mass is the harmonic mean over directions.", "The distance to the next band is the least at one k-point, among the states within 0.1 eV of the edge.", "Spin–orbit coupling on its heavy atoms can change the masses markedly.", "The moments are held in their order, which a real crystal may have lost at 300 K. Another order, even of nearly the same energy, can halve or double a heavy mass.", "Values are capped at 50 mₑ. A heavier mass is only rough, and the interpolation's noise can make it far too light.", "These masses can depend strongly on the U, and with the same U two codes differed by a quarter in one of our tests. Real carriers in such a crystal may hop as small polarons, which are left out.", "The remaining notes are on the crystal's structure and ground state.", "In our tests on five chlorides and bromides, the gap in r²SCAN with a U was up to 1.5 eV too narrow.", "r²SCAN+U+rVV10 can choose the wrong magnetic order, or give one to a crystal that really has none."], "caution": "Some of these results are doubtful; see the notes after them.", "structure": {"cell": {"a": 7.189, "c": 20.573}, "sites": [["Rb", "6c", 0, 0, 0.2267], ["Tl", "3a", 0, 0, 0], ["Fe", "3b", 0, 0, 0.5], ["Cl", "18h", 0.1569, 0.8431, 0.5672]], "relaxed_in": "r²SCAN+U+rVV10 (U = 2.5 eV on Fe)", "starting_structure": "a calculated one from the Open Quantum Materials Database"}, "values": {"electron_mass_mₑ": 26, "electron_masses_by_direction_mₑ": {"in the ab plane": 19, "along c": "over 50"}, "electron_density_of_states_mass_mₑ": 29, "effective_density_of_conduction_states_at_300_K_per_cm3": 3.9e+21, "distance_to_the_next_conduction_band_of_its_spin_eV": 0.0, "hole_mass_mₑ": 0.61, "hole_masses_by_direction_mₑ": {"in the ab plane": 0.81, "along c": 0.4}, "hole_density_of_states_mass_mₑ": 1.3, "effective_density_of_valence_states_at_300_K_per_cm3": 3.7e+19, "distance_to_the_next_valence_band_of_its_spin_eV": 0.57}, "ground_state": {"method": "r²SCAN+U+rVV10", "program": "dft", "energy_above_hull_meV_per_atom": 42, "magnetic_order": "antiferromagnetic"}, "notes_on_the_results": {"notes": ["Electrons: 19.1 mₑ in the ab plane and 88 along c, with a harmonic mean of 25.8. Their density-of-states mass, with all bands and valleys, is 29.0 mₑ. Two bands of one spin meet at the edge, to within 5 meV.", "The magnetic cell is twice as large as the crystal's primitive cell. That folds the bands, so the next band can be the same one, brought from another wavevector.", "The remaining notes are on the crystal's structure and ground state.", "The crystal's relaxation began in space group Fm-3m with 10 atoms in the primitive cell, and didn't keep that symmetry."], "on_the_method": {"known_error": "We have no test on magnets or on bands as narrow as its electrons', whose masses depend strongly on the functional and the U, and whose real carriers often hop as small polarons."}}, "run_times": {"this_property": ["r²SCAN+U+rVV10 single point with band energies, 7 runs (20 atoms, 81 k-points, spin-polarised): from 16 s (bands at 1 k-point) to 4.1 min (bands at 320 k-points) on 16 vCPUs (Intel Xeon), summing to 11 min.", "BoltzTraP2, band interpolation and Boltzmann transport (20 atoms, 14 bands, 458 irreducible k-points): 8 s on 4 vCPUs (AMD EPYC).", "Together these used 2.9 vCPU-hours."]}}